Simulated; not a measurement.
{"formula": "HfO1.875Se0.125", "space_group": "P2_1/c", "property": "random alloy", "of": {"alloy": "Hf(O1-xSex)2", "x": 0.062}, "method": {"name": "r²SCAN on a special quasirandom cell of 72 atoms, at 0 K and without the entropy of mixing; the gap is HSE06's without spin–orbit coupling, self-consistent on one k-point, plus what a dense mesh adds in the end members, and with degenerate band edges averaged", "program": "The DFT code, and icet 4.0 for the arrangement", "known_error": "In our tests on 150 semiconductors to which it gave 1 to 4 eV, HSE06 missed the measured gap by 0.3 eV on average, and was up to about 1 eV too narrow in ionic ones."}, "notes": ["In our tests two codes' mixing energies differed by up to 1.3 meV per atom, which here would be 0.03 eV in the interaction parameter.", "The cell holds only 3 Se atoms, so it is a rough stand-in for a random alloy.", "Se could take 2 kinds of site, and which it prefers wasn't sought.", "The formation energy is relative to hcp Hf, O₂ molecules and trigonal Se.", "Coordinates of k are in the reciprocal axes of the conventional cell."], "values": {"band_gap_eV": 3.91, "band_gap_with_spin_orbit_eV": 3.9, "gap_type": null, "bowing_at_this_x_eV": null, "end_members_gaps_in_this_structure_eV": {"HfO2": 5.69, "HfSe2": 1.23}, "mixing_energy_meV_per_atom": 114.1, "interaction_parameter_eV_per_shared_site": 2.921, "formation_energy_eV_per_atom": -3.537, "density_g_per_cm3": 10.0, "volume_Å3_per_atom": 12.09, "volume_above_vegards_law_percent": -0.2}, "structure": {"cell": {"a": 5.206, "b": 5.306, "c": 5.32, "beta": 99.12}, "sites": [["Hf", "4e", 0.2246, 0.0393, 0.294], [{"O": 0.938, "Se": 0.062}, "4e", 0.0506, 0.7411, 0.5245], [{"O": 0.938, "Se": 0.062}, "4e", 0.4215, 0.1457, 0.6748]], "relaxed_in": "r²SCAN", "starting_structure": "one between the relaxed HfO2 and HfSe2, both begun in the structure of HfO2, which is a measured one from the Crystallography Open Database"}, "ground_state": {"method": "r²SCAN", "program": "dft", "energy_above_hull_meV_per_atom": 124}, "notes_on_the_results": {"notes": ["The valence top has only 18% of its weight at zone-boundary point k = (0.5, 0, 0) and the conduction bottom has only 47% of its weight near k = (0.45, 0, 0.13). So the gap is neither direct nor indirect, and may be that of an impurity level within HfO2's gap.", "The bowing has no value, since a band edge is unlike the end members'. Taken as they stand, the gaps would give 28.06 eV.", "That figure is of the gap from zone-boundary point k = (0.5, 0, 0) to near k = (0.45, 0, 0.13), which is 5.80 eV in HfO2 and 1.79 in HfSe2.", "Among measured and predicted phases the hull is of HfO2 (P2_1/c) and HfSe2 (P-3m1), and lies 10 meV per atom below the end members in this structure, from which the mixing energy is taken.", "The structure is the supercell's average, in HfO2's symmetry, and the atoms lie up to 0.81 Å from its sites. A learned potential took the relaxation's first steps, and DFT finished it."]}, "run_times": {"this_property": ["r²SCAN single point, 3 runs (12 atoms): from 9 s (48 k-points) to 20 s (280 k-points) on 4 vCPUs (Intel Xeon), summing to 43 s.", "r²SCAN relaxation (12 atoms, 72 k-points, 6 steps): 15 s on 4 vCPUs (Intel Xeon).", "r²SCAN single point with band energies (12 atoms, 72 k-points, bands at 147 k-points): 8 s on 16 vCPUs (Intel Xeon).", "r²SCAN single point with band energies, 3 runs (12 atoms, 72 k-points): from 9 s (bands at 10 k-points) to 12 s (bands at 11 k-points) on 4 vCPUs (Intel Xeon), summing to 32 s.", "r²SCAN+SOC single point with band energies (12 atoms, 48 k-points, bands at 15 k-points): 9 s on 16 vCPUs (Intel Xeon).", "The learned potential PET-MAD, first guess at the structure, which DFT may not use (12 atoms): 12 s on 4 vCPUs (Intel Xeon).", "r²SCAN single point, 5 runs (12 atoms): from 9 s (48 k-points) to 60 s (144 k-points) on 4 vCPUs (Intel Xeon), summing to 3.0 min.", "r²SCAN single point (12 atoms, 192 k-points): 21 s on 16 vCPUs (Intel Xeon).", "r²SCAN relaxation, 3 runs: from 18 s (12 atoms, 72 k-points, 8 steps) to 56 s (72 atoms, 2×2×2 k-mesh, 5 steps) on 16 vCPUs (Intel Xeon), summing to 93 s.", "r²SCAN relaxation (12 atoms, 36 k-points, 2 steps): 20 s on 4 vCPUs (Intel Xeon).", "r²SCAN single point with band energies, 2 runs: 32 s (72 atoms, 1 k-point, bands at 6 k-points) and 33 s (12 atoms, 90 k-points, bands at 162 k-points) on 16 vCPUs (Intel Xeon).", "r²SCAN single point with band energies, 3 runs (12 atoms): from 6 s (6 k-points, bands at 6 k-points) to 47 s (90 k-points, bands at 32 k-points) on 4 vCPUs (Intel Xeon), summing to 64 s.", "The learned potential PET-MAD, relaxations of the shaken end members, with the choice of their supercell (72 atoms): 31 s on 4 vCPUs (Intel Xeon).", "HSE06 single point with band energies, 4 runs (12 atoms, bands at 6 k-points): from 22 s to 70 s (both of those: 6 k-points) on 16 vCPUs (Intel Xeon), summing to 3.0 min.", "icet and the learned potential PET-MAD, search for a special quasirandom structure, and its relaxation to start DFT from (72 atoms): 57 s on 4 vCPUs (AMD EPYC).", "r²SCAN+SOC single point with band energies, 2 runs (12 atoms, 6 k-points, bands at 6 k-points): 20 to 45 s each on 4 vCPUs (Intel Xeon).", "HSE06 single point with unfolded bands (72 atoms, 1 k-point, bands at 6 k-points): 25 min on 16 vCPUs (Intel Xeon).", "Together these used 9.0 vCPU-hours.", "Of these, the runs added for a random alloy's supercell (methods run: r²SCAN, a learned potential, HSE06, r²SCAN+SOC) used 8.9 vCPU-hours.", "A calculation may also rest on runs that weren't added for it.", "Its runs, timed or not, include those on its pure end members."]}}